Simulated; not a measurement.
{"title": "First ligand exchange, on β-Si₃N₄(10-10) with 4.5 NH₂ and 4.5 NH per nm²: WF₆ binds at N–H and loses F as HF", "sort": "first ligand exchange", "process": "Steps of this sort occur in a precursor's half-cycle of atomic layer deposition. These molecules and this surface are one of many combinations that were calculated for comparison, and need not be a working process.", "equation": "N–H* + WF₆ → N–WF₅* + HF", "notation": "A star marks what is bound to the surface.", "surface": "β-Si₃N₄(10-10) with 4.5 NH₂ and 4.5 NH per nm²", "molecules": ["WF₆, tungsten hexafluoride", "HF, hydrogen fluoride"], "series": [{"series": "on several surfaces: WF₆ binds at X–H and loses F as HF", "what_changes": "the surface", "here": "β-Si₃N₄(10-10) with 4.5 NH₂ and 4.5 NH per nm²"}], "method": {"slab": "The slab was cut from the bulk crystal, with six planes of Si. Its lowest layers are held at the bulk's places, and their cut bonds are capped with H. Its top was annealed with the learned potential PET-MAD-S 1.6, and r²SCAN+rVV10 then chose among several forms. The cell has r²SCAN+rVV10's own lattice constants. For this record DFT relaxed all but the 48 held atoms of the slab's 120 (Si₃₆N₅₄H₃₀), in a periodic cell of 11.56 by 11.56 Å at 98° (1.32 nm²) that is 25 Å high. Any DFT that went into making the slab beforehand, as for its lattice constants, was done in our DFT code, another plane-wave PAW code.", "dft": "Plane-wave PAW DFT in VASP 6.6.1, with a cutoff of 500 eV, the Γ point alone, Gaussian smearing of 0.01 eV and a dipole correction. Each gas is one molecule in a box, at the same cutoff. The PAW datasets are VASP's F_GW_new, H_GW, N_GW_new, Si and W_sv_GW, whose projectors are applied in real space on slabs. Structures were converged on r²SCAN+rVV10's own forces, to 0.03 eV/Å unless a doubt says otherwise, by our optimiser, in which a learned potential only chooses the next point. Each energy is then a single point from a fresh start, with its total moment held at a whole number. Where a closed shell on a slab had orbitals that polarise easily, or a narrow gap, a start with opposed moments was tried too, and a triplet if that won, if the gap was narrow or, in r²SCAN+rVV10, if one atom had filled and empty levels close together. A molecule with a small gap was tried at other total moments. Other methods began from r²SCAN+rVV10's moments, and on a slab kept an open shell's total. The lowest state is given, and that search can miss a lower one. The values in HSE06-D3(BJ), rev-vdW-DF2 and RPBE are such single points on r²SCAN+rVV10's structures, and not those methods' own minima or saddles. RPBE has no dispersion term, so can put a state that dispersion binds, as it does a large adsorbed molecule, far too high. Short launches in RPBE start each run, seed its spins, and print the charges of r²SCAN+rVV10's orbitals, which they then hold still. Their energies and forces, of which VASP can warn, aren't used.", "search": "Paths were searched with the potential PET-MAD (PET-MAD-S 1.6, learned from r²SCAN without spin), with D3(BJ) added. From 20 choices of reacting atoms it relaxed 219 poses with the bonds half made, tried to climb from 32 of them to saddles, and drove the bonds from 20 other starts, and found 28 paths, repeats included. The choices were of these sorts: at an NH₂ bonded to one Si, with that group's own hydrogen; at an NH₂ bonded to one Si, with the proton brought to an NH₂ bonded to one Si; at an NH₂ bonded to one Si, with the proton brought to an NH bonded to two Si; at an NH bonded to two Si, with that group's own hydrogen; at an NH bonded to two Si, with the proton brought to an NH bonded to two Si; at an NH bonded to two Si, with the proton brought to an NH₂ bonded to one Si; at an NH₂ bonded to one Si, with that group's own hydrogen, from a start that also touches an NH₂ bonded to one Si; at an NH bonded to two Si, with that group's own hydrogen, from a start that also touches an NH bonded to two Si. A second learned potential made 190 further searches for saddles and relaxed 200 poses of the adsorbed gas. 8 of the lowest paths were then tried in DFT. The record gives one that runs downhill from the gas if there is one, and otherwise the lowest, preferring those without side reactions. Each saddle has a negative curvature in DFT, and was followed down on both sides. A lower path, or another reaction altogether, may exist. Any barrier between the gas and the path's start wasn't searched for in DFT.", "clusters": "A value “on a cluster” is the slab's in HSE06-D3(BJ), plus the named method's less HSE06-D3(BJ)'s on H9F6N3Si2W, which is cut from each structure around the reacting atoms, with H on its 5 cut bonds. A gas is its own cluster. Those runs are PySCF's, all-electron and scalar-relativistic (X2C), with density fitting and no counterpoise correction. The functionals are in x2c-TZVPPall with added diffuse functions, and the VV10 and rVV10 terms are evaluated on densities that were converged without them. Whatever the cluster leaves out, such as most of a molecule's binding by dispersion, stays the hybrid's. As a test of the cut, the change from r²SCAN+rVV10 to HSE06-D3(BJ) in the barrier differs by 0.03 eV between cluster and slab, or 3% of that value. In six other cases, ωB97M-V's values on a cluster lay a mean 0.07 eV (6%) from its values on the whole slab in our DFT code, mostly binding more, and 0.19 eV (25%) for one adsorption.", "zero_point_terms": "They are harmonic, from the vibrations of 11 atoms at and around the reacting bonds, with all the others held. Each is for r²SCAN+rVV10's own states, and needn't suit a method whose value is between others. DFT's are from central differences of 0.03 Å, which soften the turning of an X–H, so that a free H₂'s or HF's reads up to about 200i cm⁻¹. "}, "known_errors": ["This sort of step missed our check against measurements. Against 4 measured apparent activation energies, of silanes with silica's OH and of water with Al–CH₃, with zero-point terms added, r²SCAN+rVV10 was off by 0.27 eV on average (31% of their mean size), and too low in 2. On the same structures the error was 0.26 eV (30%) in HSE06-D3(BJ), 0.28 eV (33%) in rev-vdW-DF2, 0.48 eV (56%) in RPBE. Of 5 differences over 0.3 eV between those cases, r²SCAN+rVV10 had the right sign in 3, and was off by 0.45 eV (55%) on average. One reference was measured in supercritical CO₂, and one is our slope through two measured rates. No barrier of a metal precursor, or on a nitride, was checked. As a rough test of energies, one molecule's ligand exchanges in r²SCAN+rVV10 released this share of a whole cycle's measured heat, which includes the film's condensation: 72% for Al₂O₃. These checks, and any counts of repeated searches, are from calculations in our DFT code, another code. On our DFT code's structures for 81 cases, VASP's barriers and energies differed from that code's by a mean 0.016 eV in r²SCAN+rVV10 (1.4% of their mean size), by 0.009 eV or less in HSE06-D3(BJ) and RPBE (under 1%), and by 0.031 eV in rev-vdW-DF2 (3%). In the 38 quickest of 64 cases that were repeated whole, r²SCAN+rVV10's values differed by a median 0.013 eV (1%). But three of those searches ended with another path or site, and had values up to fourfold, or 1.5 eV, apart.", "In 97 random steps of this kind, searched with one potential, a second search with twice the tries found a path more than 0.1 eV lower, or one with no barrier, in 16, where barriers averaged 0.9 eV. Three slower ones hadn't ended, and neither search can find a mechanism that wasn't among its routes.", "In our DFT code, a finer k-mesh moved barriers and reaction energies by under 0.01 eV on average (under 1%), and by 0.17 eV at most.", "Energies are electronic ones, extrapolated to no smearing, with no zero-point, thermal or entropy terms and no spin–orbit coupling. They hold for this slab and coverage, and the slab's size wasn't varied for this case."], "doubts": ["Some of these results are doubtful; see the notes after them."], "reacting_bonds": {"site_and_mechanism": "at an NH₂ bonded to one Si, with that group's own hydrogen", "bonds_to_form": ["W121–N103"], "bonds_to_break": ["N103–H115", "W121–F123"], "pairs_that_the_search_drew_together": ["H115–F123"]}, "outcome": "One saddle was found on the path.", "values": [{"quantity": "barrier", "definition": "The energy of the saddle less that of the path's start.", "eV": {"r²SCAN+rVV10": 0.97, "HSE06-D3(BJ)": 0.91, "rev-vdW-DF2": 0.83, "RPBE": 0.72, "ωB97M-V on a cluster": 1.03}, "agreement": "The slab's 3 methods with dispersion span 0.14 eV, or 14% of r²SCAN+rVV10's value.", "zero_point_term_to_add_eV": {"r²SCAN+rVV10": -0.14}}, {"quantity": "saddle's energy from the gas", "definition": "The energy of the saddle less that of the reactants apart. It's negative where the saddle lies below the gas's level.", "eV": {"r²SCAN+rVV10": -0.32, "HSE06-D3(BJ)": -0.32, "rev-vdW-DF2": -0.2, "RPBE": 0.87, "ωB97M-V on a cluster": -0.24}, "agreement": "The slab's 3 methods with dispersion agree on the sign, and span 0.12 eV, or 38% of r²SCAN+rVV10's value. RPBE, without dispersion, has the opposite sign to r²SCAN+rVV10.", "zero_point_term_to_add_eV": {"r²SCAN+rVV10": -0.08}}, {"quantity": "reverse barrier", "definition": "The energy of the saddle less that of the path's end.", "eV": {"r²SCAN+rVV10": 1.06, "HSE06-D3(BJ)": 1.31, "rev-vdW-DF2": 1.07, "RPBE": 1.19, "ωB97M-V on a cluster": 1.28}, "agreement": "The slab's 3 methods with dispersion span 0.25 eV, or 24% of r²SCAN+rVV10's value.", "zero_point_term_to_add_eV": {"r²SCAN+rVV10": -0.07}}, {"quantity": "largest rise", "definition": "Each method's own largest rise from one state to a later one, between the reactants and the products, among the states that it calculated. In r²SCAN+rVV10 it's from the path's start to the saddle.", "eV": {"r²SCAN+rVV10": 0.97, "HSE06-D3(BJ)": 0.91, "rev-vdW-DF2": 0.83, "RPBE": 0.87, "ωB97M-V on a cluster": 1.03}, "agreement": "The slab's 3 methods with dispersion span 0.14 eV, or 14% of r²SCAN+rVV10's value.", "zero_point_term_to_add_eV": {"r²SCAN+rVV10": -0.14}}, {"quantity": "adsorption energy", "definition": "The energy of the path's start less that of the reactants apart. It's negative where the gas binds. The value includes a change of the surface's own, in which N103–H113 parted. Only places near the reacting sites were searched.", "eV": {"r²SCAN+rVV10": -1.28, "HSE06-D3(BJ)": -1.24, "rev-vdW-DF2": -1.04, "RPBE": 0.16, "ωB97M-V on a cluster": -1.27}, "agreement": "The slab's 3 methods with dispersion agree on the sign, and span 0.24 eV, or 19% of r²SCAN+rVV10's value. RPBE, without dispersion, has the opposite sign to r²SCAN+rVV10.", "zero_point_term_to_add_eV": {"r²SCAN+rVV10": 0.06}}, {"quantity": "reaction energy", "definition": "The energy of the products apart less that of the reactants apart. It's negative where the step releases energy. The surface after was relaxed from this path's end, and may not be in its lowest form.", "eV": {"r²SCAN+rVV10": -0.76, "HSE06-D3(BJ)": -1.1, "rev-vdW-DF2": -0.72, "RPBE": -0.06, "ωB97M-V on a cluster": -1.0}, "agreement": "The slab's 3 methods with dispersion agree on the sign, and span 0.38 eV, or 50% of r²SCAN+rVV10's value. RPBE, without dispersion, has the same sign as r²SCAN+rVV10.", "zero_point_term_to_add_eV": {"r²SCAN+rVV10": -0.08}}, {"quantity": "reaction energy before anything leaves", "definition": "The energy of the path's end less that of the reactants apart.", "eV": {"r²SCAN+rVV10": -1.38, "HSE06-D3(BJ)": -1.63, "rev-vdW-DF2": -1.27, "RPBE": -0.31, "ωB97M-V on a cluster": -1.51}, "agreement": "The slab's 3 methods with dispersion agree on the sign, and span 0.36 eV, or 26% of r²SCAN+rVV10's value. RPBE, without dispersion, has the same sign as r²SCAN+rVV10.", "zero_point_term_to_add_eV": {"r²SCAN+rVV10": -0.01}}, {"quantity": "desorption energy of what leaves", "definition": "The energy of the products apart less that of the path's end. It includes the surface's relaxation afterwards, and no barrier to it was searched for.", "eV": {"r²SCAN+rVV10": 0.62, "HSE06-D3(BJ)": 0.54, "rev-vdW-DF2": 0.55, "RPBE": 0.25, "ωB97M-V on a cluster": 0.51}, "agreement": "The slab's 3 methods with dispersion agree on the sign, and span 0.08 eV, or 13% of r²SCAN+rVV10's value. RPBE, without dispersion, has the same sign as r²SCAN+rVV10.", "zero_point_term_to_add_eV": {"r²SCAN+rVV10": -0.07}}], "rate_constants": {"about": "log₁₀ of rates in s⁻¹ over one saddle at one site, by harmonic transition-state theory. Each takes its method's energies, and r²SCAN+rVV10's quantum vibrations of the atoms that the zero-point terms cover, with those under 50 cm⁻¹ raised to that. The spread is that of the methods with dispersion. It isn't the whole error, since tunnelling, other paths, anharmonic motion and the other atoms' entropy are left out. None is given where a barrier is too low for the theory, or from a molecule that the method binds by under 3kT. They haven't been checked against measurements, and aren't rates of growth or etching.", "tables": [{"of": "From the gas over the saddle. It's for a free site and an ideal gas at 1 Torr, and holds while adsorbed molecules mostly desorb again. None is given where they would mostly fill the site. ", "rates": [{"celsius": 200, "log10_per_second": {"r²SCAN+rVV10": null, "HSE06-D3(BJ)": 4.4, "rev-vdW-DF2": 3.1, "RPBE": -8.4, "ωB97M-V on a cluster": 3.4}}, {"celsius": 300, "log10_per_second": {"r²SCAN+rVV10": 3.7, "HSE06-D3(BJ)": 3.7, "rev-vdW-DF2": 2.6, "RPBE": -6.8, "ωB97M-V on a cluster": 3.0}, "spread_in_decades": 1.1}, {"celsius": 400, "log10_per_second": {"r²SCAN+rVV10": 3.2, "HSE06-D3(BJ)": 3.3, "rev-vdW-DF2": 2.4, "RPBE": -5.7, "ωB97M-V on a cluster": 2.6}, "spread_in_decades": 0.9}]}, {"of": "From the path's start over the saddle. The molecule can desorb instead, so this doesn't rank gases by how readily they react.", "rates": [{"celsius": 100, "log10_per_second": {"r²SCAN+rVV10": 1.8, "HSE06-D3(BJ)": 2.5, "rev-vdW-DF2": 3.6, "RPBE": null, "ωB97M-V on a cluster": 1.0}, "spread_in_decades": 2.6}, {"celsius": 200, "log10_per_second": {"r²SCAN+rVV10": 4.3, "HSE06-D3(BJ)": 4.8, "rev-vdW-DF2": 5.6, "RPBE": null, "ωB97M-V on a cluster": 3.6}, "spread_in_decades": 2.0}, {"celsius": 300, "log10_per_second": {"r²SCAN+rVV10": 5.8, "HSE06-D3(BJ)": 6.3, "rev-vdW-DF2": 7.0, "RPBE": null, "ωB97M-V on a cluster": 5.3}, "spread_in_decades": 1.7}, {"celsius": 400, "log10_per_second": {"r²SCAN+rVV10": 7.0, "HSE06-D3(BJ)": 7.3, "rev-vdW-DF2": 7.9, "RPBE": null, "ωB97M-V on a cluster": 6.5}, "spread_in_decades": 1.4}]}, {"of": "Backwards from the path's end over the saddle. The molecule can desorb instead, so this doesn't rank gases by how readily they react.", "rates": [{"celsius": 100, "log10_per_second": {"r²SCAN+rVV10": -1.4, "HSE06-D3(BJ)": -4.8, "rev-vdW-DF2": -1.5, "RPBE": -3.1, "ωB97M-V on a cluster": -4.3}, "spread_in_decades": 3.4}, {"celsius": 200, "log10_per_second": {"r²SCAN+rVV10": 1.4, "HSE06-D3(BJ)": -1.3, "rev-vdW-DF2": 1.3, "RPBE": 0.0, "ωB97M-V on a cluster": -0.9}, "spread_in_decades": 2.7}, {"celsius": 300, "log10_per_second": {"r²SCAN+rVV10": 3.2, "HSE06-D3(BJ)": 1.0, "rev-vdW-DF2": 3.1, "RPBE": 2.1, "ωB97M-V on a cluster": 1.3}, "spread_in_decades": 2.2}, {"celsius": 400, "log10_per_second": {"r²SCAN+rVV10": 4.5, "HSE06-D3(BJ)": 2.6, "rev-vdW-DF2": 4.4, "RPBE": 3.5, "ωB97M-V on a cluster": 2.9}, "spread_in_decades": 1.9}]}]}, "notes": ["HSE06-D3(BJ)'s exact exchange is on VASP's coarser grid (PRECFOCK = Fast). "], "states": {"about": "All of these are r²SCAN+rVV10's, unless a key names another method. An atom's number is its place in the cell, and a bonded neighbour is any atom within about 1.3 times the sum of the covalent radii, which at a saddle can be a mere contact. Energies count from the surface before the step, with any arriving gas far away. An imaginary wavenumber is from DFT's curvature along a direction that the optimiser's model gave, so its size is roughly a lower limit. Stiff vibrations are the harmonic ones above 1300 cm⁻¹, of the atoms around the reacting bonds alone. A slab's gap and edges are those of the whole thin slab at its k-points, surface states and underside included, so they aren't the material's own. Where a molecule has no bound empty level, its LUMO is a state of its box. The dipole is the whole cell's, and is positive where its positive end is on top. Bader's charges are from VASP's smooth valence density, in basins that critic2 found, and in tests lay up to 0.23 e from those of our DFT code (about 6% of Si's, and 10% of H's). ", "in_order": [{"state": "the surface before the step", "is": "a minimum", "lengths_Å": {"N103–H115": 1.01}, "stiff_vibrations_per_cm": [1589, 3428, 3531], "bonded_neighbours_Å": {"N103": "H115 1.01, H113 1.02, Si79 1.73", "H115": "N103 1.01"}, "bader_charges_e": {"N103": -1.66, "H115": 0.41}, "gap_eV": {"r²SCAN+rVV10": 4.13, "HSE06-D3(BJ)": 4.67}, "band_edges_from_the_vacuum_eV": {"r²SCAN+rVV10": {"highest_filled": -4.84, "lowest_empty": -0.72}, "HSE06-D3(BJ)": {"highest_filled": -5.52, "lowest_empty": -0.85}}, "dipole_e_Å": 0.64}, {"state": "the arriving gas", "is": "a molecule of WF₆", "lengths_Å": {"W121–F123": 1.84}, "bonded_neighbours_Å": {"W121": "F122 1.84, F123 1.84, F126 1.84, F125 1.84, F124 1.84, F127 1.84", "F123": "W121 1.84"}, "bader_charges_e": {"W121": 3.44, "F123": -0.57}, "homo_lumo_gap_eV": {"r²SCAN+rVV10": 5.91, "HSE06-D3(BJ)": 7.31}}, {"state": "the path's start", "is": "a minimum", "energy_eV": -1.28, "lengths_Å": {"W121–N103": 1.99, "N103–H115": 1.02, "W121–F123": 1.9, "H115–F123": 2.09}, "stiff_vibrations_per_cm": [3125, 3472], "bonded_neighbours_Å": {"N103": "H115 1.02, Si79 1.75, W121 1.99", "H115": "N103 1.02", "W121": "F124 1.88, F122 1.88, F125 1.89, F123 1.90, F126 1.94, F127 1.98, N103 1.99", "F123": "W121 1.90"}, "bader_charges_e": {"N103": -1.62, "H115": 0.46, "W121": 3.29, "F123": -0.62, "sum over the atoms from the gas": -0.57}, "gap_eV": {"r²SCAN+rVV10": 1.88, "HSE06-D3(BJ)": 2.85}, "dipole_e_Å": -0.29, "other_bonds_since_the_reactants": "N105–H113 formed, and N103–H113 parted"}, {"state": "the saddle", "is": "a saddle", "energy_eV": -0.32, "lengths_Å": {"W121–N103": 1.87, "N103–H115": 1.23, "W121–F123": 2.38, "H115–F123": 1.18}, "angles_deg": {"H115–N103–W121": 86, "F123–W121–N103": 64}, "imaginary_wavenumber_per_cm": 736, "stiff_vibrations_per_cm": [1683, 3134], "bonded_neighbours_Å": {"N103": "H115 1.23, Si79 1.73, W121 1.87", "H115": "F123 1.18, N103 1.23", "W121": "F124 1.85, F125 1.86, F122 1.90, F126 1.93, F127 1.97, F123 2.38, N103 1.87", "F123": "H115 1.18, W121 2.38"}, "bader_charges_e": {"N103": -1.62, "H115": 0.61, "W121": 3.21, "F123": -0.73}, "gap_eV": {"r²SCAN+rVV10": 1.86, "HSE06-D3(BJ)": 2.85}, "dipole_e_Å": -0.38, "other_bonds_since_the_reactants": "N105–H113 formed, and N103–H113 parted"}, {"state": "the path's end", "is": "a minimum", "energy_eV": -1.38, "lengths_Å": {"W121–N103": 1.81, "N103–H115": 1.68, "W121–F123": 3.72, "H115–F123": 0.97}, "stiff_vibrations_per_cm": [3073, 3233], "bonded_neighbours_Å": {"N103": "Si79 1.74, W121 1.81", "H115": "F123 0.97", "W121": "N103 1.81, F124 1.86, F125 1.87, F126 1.91, F122 1.92, F127 1.94", "F123": "H115 0.97"}, "bader_charges_e": {"N103": -1.57, "H115": 0.75, "W121": 3.17, "F123": -0.81}, "gap_eV": {"r²SCAN+rVV10": 1.72, "HSE06-D3(BJ)": 2.76}, "dipole_e_Å": -0.33, "other_bonds_since_the_reactants": "N105–H113 formed, and N103–H113 parted"}, {"state": "the surface after the step", "is": "a minimum", "lengths_Å": {"W121–N103": 1.78}, "stiff_vibrations_per_cm": [3148], "bonded_neighbours_Å": {"N103": "Si79 1.72, W121 1.78", "W121": "N103 1.78, F124 1.86, F125 1.88, F126 1.92, F122 1.93, F127 1.95"}, "bader_charges_e": {"N103": -1.53, "W121": 3.15}, "gap_eV": {"r²SCAN+rVV10": 2.09, "HSE06-D3(BJ)": 3.16}, "band_edges_from_the_vacuum_eV": {"r²SCAN+rVV10": {"highest_filled": -6.01, "lowest_empty": -3.92}, "HSE06-D3(BJ)": {"highest_filled": -6.71, "lowest_empty": -3.55}}, "dipole_e_Å": -0.35, "other_bonds_since_the_reactants": "N105–H113 formed, and N103–H113 parted"}, {"state": "the leaving gas", "is": "a molecule of HF", "lengths_Å": {"H115–F123": 0.92}, "stiff_vibrations_per_cm": [4058], "bonded_neighbours_Å": {"H115": "F123 0.92", "F123": "H115 0.92"}, "bader_charges_e": {"H115": 0.77, "F123": -0.77}, "homo_lumo_gap_eV": {"r²SCAN+rVV10": 9.71, "HSE06-D3(BJ)": 10.73}}]}, "structures": {"about": "Positions in Å of the reacting groups and the atoms that hold them, with the vacuum along +z. The slab is periodic in its plane, so two bonded atoms may be printed a cell apart. The minima and saddles are r²SCAN+rVV10's.", "the path's start": "Si79 1.33 9.19 12.86; N103 1.19 9.06 14.59; H115 1.93 9.58 15.05; W121 0.27 7.99 15.99; F122 -1.01 6.82 16.74; F123 1.45 9.06 17.02; F124 1.46 6.78 16.81; F125 -0.85 9.28 16.82; F126 0.46 6.57 14.69; F127 -1.22 8.26 14.71", "the saddle": "Si79 1.33 9.20 12.85; N103 1.11 9.00 14.55; H115 1.74 9.58 15.45; W121 0.27 8.06 15.94; F122 -0.92 6.86 16.78; F123 1.85 9.71 16.62; F124 1.58 7.27 16.97; F125 -0.58 9.37 16.95; F126 0.48 6.50 14.82; F127 -1.35 8.27 14.83", "the path's end": "Si79 1.33 9.21 12.84; N103 1.09 9.00 14.55; H115 1.69 10.46 15.13; W121 0.28 8.08 15.88; F122 -0.77 6.95 17.02; F123 1.86 11.40 15.30; F124 1.78 7.73 16.92; F125 -0.15 9.55 16.94; F126 0.50 6.43 14.93; F127 -1.44 8.31 15.01"}, "notes_on_the_results": {"doubts": ["By the path's start, N103–H113 parted too. The equation doesn't show that, and the energies include it."]}, "run_times": ["search for the step's paths with the learned potential PET-MAD and D3(BJ) (127 atoms): 8,378 s on 16 vCPUs (AMD EPYC).", "first guesses at the step's saddles with the learned potential PET-MAD and D3(BJ) (127 atoms): 436 s on 16 vCPUs (Intel Xeon).", "searches for saddles and their ends with a learned potential, and not DFT, 3 runs (127 atoms): 30 to 440 s each on one shared H100.", "relaxations with a learned potential, and not DFT, 2 runs (125 to 127 atoms): 30 to 50 s each on one shared H100.", "checks of the proposed structures with the learned potential PET-MAD and D3(BJ), 2 runs (127 atoms): 74 to 926 s each on 8 vCPUs (AMD EPYC).", "search for the lowest product with the learned potential PET-MAD and D3(BJ) (127 atoms): 533 s on 16 vCPUs (AMD EPYC).", "single points of a molecule or a capped cluster in HSE06-D3(BJ), ωB97M-V, r²SCAN+rVV10, in a triple-zeta basis, in PySCF, 3 runs (2 to 14 atoms): 7 to 69 s each on 8 vCPUs (AMD EPYC).", "single points of a molecule or a capped cluster in HSE06-D3(BJ), ωB97M-V, r²SCAN+rVV10, in a triple-zeta basis, in PySCF, 4 runs (19 to 21 atoms): 221 to 261 s each on 16 vCPUs (AMD EPYC, Intel Xeon)."]}